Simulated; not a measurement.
{"formula": "HoTaO4", "space_group": "C2/c", "property": "point defect", "of": {"defect": "Ho on Ta's site"}, "method": {"name": "r²SCAN supercell at one k-point, searched from several starting structures in PBEsol, corrected for its size, and set against HSE06's band edges, with the 4f electrons of Ho held in the core, as many as Ho³⁺ has", "program": "VASP 6.6.1, with our DFT code for the band edges and the permittivity, and pydefect 0.10.1 for the correction", "known_error": "This sort of defect wasn't checked systematically, but donors' levels deeper than 0.1 eV were 0.4 eV from measured ones on average, and anion vacancies' 0.6 eV; any level at which the 4f shell of Ho gains or loses an electron is missing, and so is any charge that needs one, and localised holes were up to 0.8 eV too deep; formation energies were 0.5 eV off for Schottky and Frenkel pairs, nearly all in halides, and a like calculation of neutral oxygen vacancies was 0.8 eV off."}, "notes": ["Charges from 0 to −2 were calculated, in a supercell of 60 atoms whose images lie 9.8 Å apart. There, at one mean-value k-point, away from Γ, VASP relaxed ten defect structures with PBEsol, and then, with r²SCAN, the best at each charge that the defect held. A relaxation stops, often at its first step in the second functional, once it is predicted to gain under 4 meV more in the first or 8 meV in the second, and that gain is counted. One that runs out of steps may have up to 50 meV left. The size correction (after Kumagai and Oba) uses a static permittivity of 13 to 29 by axis.", "This Ho has no valence electron left to give once the defect's charge is −2, so at 0 the further holes are on the host's atoms. Only the nearest neighbours are listed, so longer bonds may be left out. In such a compound of Ta, HSE06's gap may be too wide as well as too narrow, and the levels' depths err with it. The edges' error also passes into the formation energies of charged states, and of those with a shallow or localised carrier.", "The remaining notes are on the crystal's structure and ground state.", "Ho is calculated as trivalent, with its 4f electrons held in the core, so their moment and levels are left out. Its PAW file is pslibrary's, regenerated with an added f projector that was set by agreement with VASP.", "The gap in r²SCAN is usually too narrow, but the 4f levels that are left out, above all Pr's and Tb's, can really lie inside a wide gap, and make the real one narrower still.", "The ground state's values with spin–orbit coupling are our DFT code's without it, plus the changes that VASP finds in r²SCAN, since our DFT code can't add it with our PAW files that hold 4f electrons in the core."], "caution": "Some of these results are doubtful; see the notes after them.", "structure": {"cell": {"a": 6.963, "b": 10.901, "c": 5.048, "beta": 130.83}, "sites": [["Ho", "4e", 0, 0.1312, 0.25], ["Ta", "4e", 0, 0.6026, 0.25], ["O", "8f", 0.1587, 0.2894, 0.6604], ["O", "8f", 0.2442, 0.4687, 0.2133]], "relaxed_in": "r²SCAN", "starting_structure": "a calculated one from the Materials Project"}, "values": {"host_band_gap_eV": 5.72, "stable_charges": [0, -1, -2], "further_charges_may_be_stable": true, "transition_levels": [{"charges": "0/-1", "above_valence_band_eV": null, "below_conduction_band_eV": null}, {"charges": "-1/-2", "above_valence_band_eV": 1.58, "below_conduction_band_eV": 4.13, "kind": "hole localised at the defect"}], "formation_energy_with_fermi_level_at_valence_band_top_eV": {"0": 4.1, "-1": 4.31, "-2": 5.9}, "formation_energy_with_fermi_level_in_mid_gap_eV": 0.18, "growth_for_these_energies": {"favours_the_defect": "most", "chemical_potentials_from_elements_at_0_K_eV": {"Ho": -8.27, "Ta": -8.87}, "in_equilibrium_with": ["O₂ gas at 1000 K and 1 bar", "solid Ho₃TaO₇ (structure by analogy)"]}, "opposite_growth": {"chemical_potentials_from_elements_at_0_K_eV": {"Ho": -4.28, "Ta": -0.1}, "in_equilibrium_with": ["solid HoTa₃O₉ from the Materials Project", "solid Ta₄O₅ (structure by analogy)"], "adds_to_formation_energy_eV": 4.77}, "unpaired_electrons_outside_4f_shells": {"0": 0, "-1": 1, "-2": 0}, "capture_of_a_carrier": {"charge_before": -1, "captures": "electron", "zero_phonon_line_eV": 4.13, "relaxation_energy_eV": 1.11, "mean_phonon_energy_meV": 47, "huang_rhys_factor": 23.8, "classical_barrier_to_nonradiative_capture_eV": 2.05, "emission_peak_if_radiative_eV": 3.02, "emission_width_at_300_K_eV": 0.63}}, "ground_state": {"method": "r²SCAN", "program": "our DFT code", "energy_above_hull_meV_per_atom": 0, "magnetic_order_without_4f_moments": "none"}, "notes_on_the_results": {"notes": ["Aligned by the mean electrostatic potential, HSE06's valence-band top lies 0.71 eV below r²SCAN's, and its conduction-band bottom 0.37 eV above r²SCAN's, whose gap is 4.64 eV with the supercell's settings. These values leave out spin–orbit coupling, which narrows the ground state's gap by 0.04 eV. The 4f electrons of Ho are held in the core, so any band edge, level or trapping that they would bring is left out. Unless it is said below, a deep level stays put while those edges move, so its depth changes by that edge's shift.", "The level (0/−1) isn't settled, since if the localised hole comes out too deep, it comes out too near the valence band. The crossing (0/−2) doesn't depend on that, and lies 0.90 eV above the valence-band top. At the level (−1/−2) the hole is localised on a single O (one with 3 Ho and 1 Ta neighbours). Its energy is taken from the orbital that it empties, in the distorted cell with that orbital filled, since r²SCAN would spread it out, and moves with the valence-band top from r²SCAN to HSE06.", "At a charge of −2, it has 6 O at 2.09 to 2.50 Å, where Ta had 6 O at 1.86 to 2.34 Å. At a charge of 0, it has 6 O at 2.12 to 2.23 Å, where Ta had 6 O at 1.86 to 2.34 Å, and 2 O atoms have moved 1.0 Å off their sites, and two O have formed a bond of 1.52 Å. At a charge of −1 the defect has the localised hole. 68% of its orbital is on one O, with 8% on another O nearby. The first O's 3 bonds to Ho, of 2.09 to 2.19 Å, lengthen by 0.09 Å, and its bond to Ta, of 2.71 Å, lengthens by 0.25 Å.", "At a charge of −1 the defect can capture an electron from the conduction-band bottom, which frees 4.13 eV. The atoms then move, by 3.6 amu^½ Å in mass-weighted distance, and give 1.11 eV to phonons, so the emission peaks at 3.02 eV. Of that relaxation, 0.36 eV is the correction for the cell's size, mostly for the ions' polarisation beyond it. The motion and its forces are only those within the cell. By the forces that set off that motion, the phonons' mean energy is 47 meV, and so the Huang–Rhys factor is 24. That makes the band 0.54 eV wide at half its height in the cold, and 0.63 eV at 300 K. The two states' parabolas cross 2.0 eV up, which is the classical barrier to capture without light. Any error in HSE06's gap passes into these energies. Stiff modes rule the phonons' mean energy, so the Huang–Rhys factor is a lower bound. This isn't the light of a transition within Ho's own d or f shells, which wasn't calculated. The electron is taken from its band's edge, though by this method it first traps itself in this crystal, by 0.63 eV, which would lower the zero-phonon line by as much. In our tests in GaN, this method's emission peaks were 0.15 to 0.9 eV too low.", "No run was made at a positive charge, since the search stops where PBEsol shows no level of the defect's own for more holes, so such a state isn't ruled out.", "By this method a hole also traps itself in the perfect crystal, by 0.45 eV, so no more than the rest of its depth binds it to the defect.", "These numbers aren't settled, and are only for information. Counted from the valence-band top, the runs put the level (0/−1) at 0.21 eV.", "O₂ is taken as no richer than at 1000 K and 1 bar, and all else is at 0 K. With the Fermi level less than 2.77 eV below the conduction-band bottom its energy is below zero, so it would form until it had pushed the Fermi level back.", "Another form of this crystal is 3 meV per atom lower, so this one may be unstable to a distortion that this supercell can't hold."]}, "run_times": {"this_property": ["Our DFT code, r²SCAN single point (12 atoms, 75 k-points): 6 s on 4 vCPUs (AMD EPYC 9R45).", "Our DFT code, HSE06 single point with band energies (12 atoms, 45 k-points, bands at 4 k-points): 52 s on 16 vCPUs (Intel Xeon).", "Our DFT code, r²SCAN single point with band energies (12 atoms, 147 k-points, bands at 4 k-points): 11 s on 4 vCPUs (Intel Xeon 6975P-C).", "Our DFT code, r²SCAN DFPT Γ-point phonons, permittivity and Born charges with their ground state (12 atoms, 75 k-points, 144-point k-mesh for the field's response in a reduced basis, 672-point k-mesh for the sum of the electric susceptibility): 11 min on 4 vCPUs (Intel Xeon 6975P-C).", "pydefect, finite-size charge corrections, 15 runs: 2 to 5 s each on 4 vCPUs (AMD EPYC), summing to 43 s.", "Its runs, timed or not, include those on the perfect crystal, and any on an element, but not those behind its hull of competing phases."]}}